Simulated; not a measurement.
{"formula": "Sr4In3", "space_group": "R-3", "property": "relaxed structure and formation energy", "method": {"name": "r²SCAN", "program": "dft", "known_error": "On alloys and other crystals with few anions or none in our tests, it missed measured formation enthalpies by 0.05 eV per atom and volumes by 1.5% on average. Its competing phases and elements may have used any of our builds. Put on one zero, their energies agreed within 0.13 meV per atom in nine of ten, but about one magnetic run in fifty ended in another state."}, "notes": ["A learned potential took the relaxation's first steps, and DFT finished it. No distortion of lower symmetry was looked for, except any that an order of spins or orbitals brings, so the crystal may be unstable against one.", "The hull is built from a list of measured and predicted phases of these elements, in the same method. Most of those were relaxed by a learned potential and then loosely by DFT, which in a few left the potential's cell as it was.", "The states at the Fermi level are averaged over about 0.1 eV.", "A label such as Sr1 counts that element's sites, in the structure's order.", "The formation energy is relative to fcc Sr (ferromagnetic in r²SCAN, unlike the real metal; the moments lower that metal by about 8 meV per Sr atom) and tetragonal In.", "Our list of phases has no other structure of this formula, so none was compared."], "values": {"formation_energy_eV_per_atom": -0.461, "energy_above_hull_meV_per_atom": 46, "cohesive_energy_eV_per_atom": 2.51, "band_gap_eV": 0.0, "states_at_fermi_level_per_eV_per_atom": 0.59, "unenhanced_sommerfeld_coefficient_mJ_per_K2_per_mol_of_atoms": 1.4, "density_g_per_cm3": 4.68, "volume_Å3_per_atom": 35.22, "magnetic_order": "none", "dimensions_of_bonding": 3, "is_polar": false, "nearest_neighbours_Å": {"Sr–In": 3.33, "Sr–Sr": 3.54}, "neighbours": {"Sr1": "8 Sr (2 at 3.54 and 6 at 3.82 Å) and 6 In at 3.88 Å", "Sr2": "6 In at 3.33 Å and 2 Sr at 3.54 Å", "Sr3": "7 In at 3.54 to 3.76 Å and 4 Sr (1 at 3.82, 2 at 3.86 and 1 at 3.93 Å)", "In": "9 Sr at 3.33 to 3.88 Å"}, "shortest_distances_of_other_pairs_Å": {"In–In": 3.93}, "lowest_mixture_of_other_formulas": [{"formula": "Sr3In2", "space_group": "C2/c", "share_of_atoms": 0.714, "formation_energy_eV_per_atom": -0.484, "structure_is_by_analogy": true}, {"formula": "SrIn", "space_group": "Fdd2", "share_of_atoms": 0.286, "formation_energy_eV_per_atom": -0.564, "structure_is_from": "the Materials Project"}], "energy_above_that_mixture_meV_per_atom": 46}, "structure": {"cell": {"a": 15.541, "c": 7.072}, "sites": [["Sr", "3a", 0, 0, 0], ["Sr", "3b", 0, 0, 0.5], ["Sr", "18f", 0.053, 0.2558, 0.1651], ["In", "18f", 0.046, 0.2188, 0.6707]], "relaxed_in": "r²SCAN", "before_relaxation": {"source": "a calculated one from the Alexandria database", "space_group": "R-3", "cell": {"a": 15.555, "c": 7.13}, "sites": [["Sr", "3a", 0, 0, 0], ["Sr", "3b", 0, 0, 0.5], ["Sr", "18f", 0.0524, 0.2549, 0.1679], ["In", "18f", 0.047, 0.2218, 0.6738]]}}, "notes_on_the_results": {"notes": ["The relaxed crystal is itself among the listed phases, one from Alexandria.", "No lower state came from starting with parallel or opposed spins."]}, "run_times": {"relaxation_and_ground_state": ["The learned potential PET-MAD, first guess at the structure, which DFT may not use (14 atoms): 9 s on 4 vCPUs (AMD EPYC).", "r²SCAN single point, 3 runs (14 atoms): from 15 s (80 k-points, light settings) to 20 s (28 k-points, spin-polarised) on 4 vCPUs (AMD EPYC), summing to 54 s.", "r²SCAN single point, 7 runs (spin-polarised, light settings): from 11 s to 30 s (both of those: 14 atoms, 80 k-points) on 16 vCPUs (AMD EPYC), summing to 2.2 min.", "r²SCAN relaxation, 2 runs (14 atoms): 13 s (200 k-points, 2 steps) and 22 s (112 k-points, 5 steps) on 16 vCPUs (AMD EPYC).", "r²SCAN single point with band energies (14 atoms, 112 k-points, bands at 106 k-points): 23 s on 16 vCPUs (AMD EPYC).", "Together these used 55 vCPU-minutes."]}}